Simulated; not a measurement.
{"formula": "NbCuGa2", "space_group": "P4/mmm", "property": "Bader charges", "method": {"name": "r²SCAN, with Bader's analysis of the density", "program": "our DFT code", "known_error": "In our tests on over 100 crystals, our DFT code's and VASP's mean charges of an element differed by 0.01 e in the median, and by about 0.3 e at most, in perchlorates, where our DFT code's match a calculation with all the electrons."}, "notes": ["A Bader charge is not an oxidation state: in a salt it's usually smaller, and in an alloy it also counts how the atoms share the space.", "Our own script averages the atoms' charges, and gives any maximum of the density on a bond between two like atoms of a non-metal or metalloid to those atoms.", "Electrons between the atoms, as in an electride, count as an atom's unless the density has a maximum there."], "values": {"mean_charges_e": {"Nb": 0.82, "Cu": -0.37, "Ga": -0.23}, "mean_basin_volumes_Å3": {"Nb": 14.9, "Cu": 13.7, "Ga": 15.0}}, "structure": {"cell": {"a": 3.943, "c": 3.772}, "sites": [["Nb", "1a", 0, 0, 0], ["Cu", "1c", 0.5, 0.5, 0], ["Ga", "2e", 0, 0.5, 0.5]], "relaxed_in": "r²SCAN", "starting_structure": "a calculated one from the Alexandria database"}, "ground_state": {"method": "r²SCAN", "program": "our DFT code", "energy_above_hull_meV_per_atom": 14, "magnetic_order": "none"}, "run_times": {"this_property": ["Our DFT code, r²SCAN single point with Bader charges (4 atoms, 3,528 k-points): 22 s on 4 vCPUs (AMD EPYC)."]}}